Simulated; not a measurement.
{"formula": "CaBi2Te4", "space_group": "R-3m", "property": "spin–orbit splittings at the band edges", "method": {"name": "r²SCAN with spin–orbit coupling", "program": "dft", "known_error": "In our tests on 11 semiconductors with no atom heavier than tellurium, r²SCAN's split-off energies were typically 5% under the measured ones (in Carrier and Wei, arXiv:cond-mat/0403409), while its gaps are usually too narrow, and its spin splittings have had only one test against measurement (Sakano et al., arXiv:1205.3005)."}, "notes": ["The bands, and so the gap, were made self-consistent with spin–orbit coupling, with no atom moved.", "The crystal has an inversion, which with time reversal keeps every level twofold, so no band's spins are split.", "The ground state's gap with the coupling is from another run, whose band edges were sought in another way.", "The remaining notes are on the crystal's structure and ground state.", "Without spin–orbit coupling, the gap in r²SCAN+rVV10 of a compound of Pb, Bi or Po can be far wider than the real one, as it is in PbTe and Bi₂Te₃.", "With spin–orbit coupling a gap in r²SCAN+rVV10 is usually too narrow, so it needn't be nearer the real one than the gap without."], "caution": "Some of these results are doubtful; see the notes after them.", "structure": {"cell": {"a": 4.423, "c": 42.693}, "sites": [["Ca", "3a", 0, 0, 0], ["Bi", "6c", 0, 0, 0.4251], ["Te", "6c", 0, 0, 0.1311], ["Te", "6c", 0, 0, 0.2898]], "relaxed_in": "r²SCAN+rVV10", "starting_structure": "a calculated one, made by putting other elements into a structure from the Materials Project or the Crystallography Open Database and relaxing it with the learned potential PET-OMat"}, "values": {"r²SCAN_gap_without_the_coupling_eV": 1.07, "r²SCAN_gap_with_the_coupling_eV": 0.05, "valence_top_at": "Γ", "conduction_bottom_at": "Γ", "valence_spin_splitting_meV": 0, "valence_spin_splitting_coefficient_α_eV_Å": 0, "conduction_spin_splitting_meV": 0, "conduction_spin_splitting_coefficient_α_eV_Å": 0}, "ground_state": {"method": "r²SCAN+rVV10", "program": "dft", "energy_above_hull_meV_per_atom": 23, "magnetic_order": "none"}, "notes_on_the_results": {"notes": ["In so narrow a gap the coupling may have inverted the bands, which this calculation doesn't check.", "Without the coupling, neither edge is a threefold level that lies clear of the other bands, so no split-off energy is given."]}, "run_times": {"this_property": ["r²SCAN single point, 2 runs (7 atoms): 4 s (49 k-points) and 9 s (169 k-points) on 4 vCPUs.", "r²SCAN single point with band energies (7 atoms, 49 k-points, bands at 41 k-points): 3 s on one H100 GPU.", "r²SCAN single point with band energies (7 atoms, 49 k-points, bands at 4 k-points): 9 s on 4 vCPUs (Intel Xeon Platinum 8259CL).", "r²SCAN+SOC single point with band energies (7 atoms, 49 k-points, with a search for the band edges over many further k-points): 13 s on 16 vCPUs (AMD EPYC).", "Together these used 4.9 vCPU-minutes and 3 s of an H100."]}}